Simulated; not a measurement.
{"material": "amorphous Si₂₁In₁₁Te₆₈", "nominal_atomic_percent": {"In": 11.0, "Si": 21.0, "Te": 68.0}, "how_its_cells_were_made": "A learned potential (a NEP) cooled 6 melts of about 100 atoms (starting temperature 1200 K) at 0.7 K/ps, under 0.3 GPa, and another, PET-MAD, annealed them. VASP, in r²SCAN+rVV10 without spin, then relaxed each glass's atoms and volume at 0 K. The melts were cooled under a load, which was chosen to bring six trial glasses near their measured densities. So fast a quench leaves more disorder than a real glass has, and the composition may really crystallise or unmix.", "cell": "Number 5 of 6. One cell's values scatter about the glass's.", "atoms_in_the_cell": {"In": 10, "Si": 21, "Te": 67}, "structure": {"method": "A learned potential's quench, last relaxed in r²SCAN+rVV10 by our DFT code.", "cubic_cell_side_angstrom": 15.245, "positions_angstrom": {"In": [[9.04, 13.64, 12.19], [15.14, 13.9, 10.17], [8.35, 11.54, 8.3], [15.15, 13.74, 14.56], [3.34, 0.32, 8.68], [0.2, 10.17, 12.29], [5.24, 10.36, 6.11], [5.06, 14.2, 14.03], [2.69, 1.2, 12.62], [11.0, 11.79, 5.23]], "Si": [[14.65, 13.23, 3.28], [13.88, 6.53, 4.54], [5.06, 10.78, 2.45], [12.19, 3.98, 11.98], [13.61, 13.33, 6.97], [11.93, 2.6, 4.01], [14.73, 5.59, 10.67], [9.38, 9.36, 14.53], [4.09, 3.77, 14.99], [4.15, 6.52, 12.28], [15.05, 4.48, 4.22], [3.07, 9.53, 14.19], [8.54, 11.58, 14.9], [1.83, 7.28, 5.22], [0.65, 12.96, 6.69], [8.71, 9.55, 2.85], [10.84, 7.62, 12.28], [5.47, 3.34, 2.89], [8.22, 2.16, 4.22], [14.62, 1.58, 1.54], [6.5, 1.89, 1.27]], "Te": [[11.86, 8.89, 14.23], [12.88, 4.33, 9.56], [10.1, 5.21, 12.62], [3.51, 8.24, 6.79], [2.07, 14.98, 6.28], [13.13, 15.13, 8.6], [2.68, 4.65, 13.13], [10.28, 12.59, 9.98], [9.05, 1.33, 11.67], [8.63, 6.47, 8.08], [13.86, 12.12, 1.19], [3.46, 11.45, 0.63], [3.04, 10.42, 11.79], [9.4, 9.0, 7.12], [8.93, 1.8, 1.82], [2.07, 4.75, 5.33], [0.75, 8.64, 14.55], [10.23, 13.39, 14.74], [5.99, 6.56, 8.76], [5.15, 8.35, 2.81], [11.27, 4.73, 2.87], [4.57, 2.85, 8.73], [1.09, 1.27, 10.35], [12.59, 11.06, 7.41], [6.2, 5.44, 11.31], [7.33, 8.63, 4.89], [6.48, 3.19, 14.34], [8.56, 0.57, 9.01], [8.5, 7.78, 1.07], [2.82, 1.68, 0.12], [1.66, 5.05, 9.59], [4.19, 1.91, 4.47], [7.26, 4.5, 4.26], [11.8, 1.51, 12.66], [7.24, 2.75, 8.02], [11.8, 8.42, 10.09], [8.52, 12.82, 5.8], [14.57, 1.27, 14.25], [2.37, 13.58, 13.14], [12.69, 14.15, 4.72], [5.73, 14.71, 1.41], [5.72, 10.88, 8.78], [6.76, 11.99, 13.08], [4.0, 5.08, 1.86], [11.13, 10.02, 3.05], [14.0, 2.57, 5.47], [14.16, 5.1, 13.1], [5.01, 13.88, 10.16], [14.22, 7.8, 2.4], [10.23, 1.83, 5.72], [13.78, 12.46, 12.26], [14.93, 7.8, 6.41], [0.96, 15.14, 2.64], [14.56, 8.21, 10.27], [6.48, 0.36, 4.8], [12.19, 1.1, 1.94], [2.7, 7.67, 10.51], [8.53, 8.68, 12.25], [4.99, 7.92, 14.22], [7.56, 11.74, 2.08], [11.47, 6.24, 5.14], [1.29, 11.82, 8.82], [1.76, 8.16, 2.83], [0.03, 4.0, 1.72], [4.47, 12.32, 4.32], [5.43, 0.84, 11.89], [0.62, 11.49, 4.62]]}}, "density": {"method": "The volume that VASP's r²SCAN+rVV10 gave after the learned potential's quench.", "known_error": "It was about 4% under the measured density in 32 chalcogenide glasses and films.", "g_per_cm3": 4.82}, "thermal_conductivity": {"method": "Calculated by the harmonic theory of Allen and Feldman, in r²SCAN+rVV10 without spin, by our plane-wave PAW DFT code. That relaxed the cell's atoms again at its volume, to 0.003 eV/Å, and found its force constants by perturbation theory, at 300 eV and Γ. They were interpolated to 4×4×4 wavevectors, with the long-ranged forces of the Born charges. A mode's diffusivity sums its couplings to the others by the heat flux, and we gave that sum's delta function a Gaussian's standard deviation of 0.34 meV, which is four spacings of the lower half of the modes. The modes have Bose–Einstein statistics, and the structure is frozen at every temperature. Anharmonicity, the long free paths of sound waves, any electrons' heat and a film's interfaces are left out.", "known_error": "It usually reads low, and it failed its check on changes. For about 35 chalcogenide glasses and films at room temperature, it gave a median of about 0.75 of the measured value, and 0.6 to 1.15 for eight in ten. Most bulk selenides read about 0.7, as did Ge₂Sb₂Te₅, the best-measured film, while one laboratory's films and two Te-rich glasses mostly read high. It followed the changes among bulk Ge–Ga–Se glasses, but among like tellurides it did worse than assuming none. Other temperatures are unchecked, and many such glasses soften or crystallise below 600 K.", "at_300_k_w_per_m_k": 0.105, "along_x_y_and_z_at_300_k_w_per_m_k": [0.113, 0.103, 0.0992], "by_temperature_w_per_m_k": {"100 K": 0.0973, "150 K": 0.101, "200 K": 0.103, "250 K": 0.105, "300 K": 0.105, "400 K": 0.106, "500 K": 0.106, "600 K": 0.106}}, "dielectric_response": {"method": "Perturbation theory in r²SCAN+rVV10 by our DFT code, on one shifted k-point, with the ions' part from the harmonic modes at Γ. One soft mode can dominate that part in a cell.", "known_error": "These weren't checked against measurements, and defect levels in a quenched cell's gap can inflate them. In 99 chalcogenide cells the electronic constant was a median 6% above that of a method in VASP, and the static one 9%. In this cell, the program warned that the k-points may be too few for this response.", "electronic_dielectric_constant": 9.79, "static_dielectric_constant": 15.7, "mean_born_charges_e": {"In": 2.67, "Si": 1.89, "Te": -0.99}}, "run_times": ["r²SCAN+rVV10 relaxation, perturbation theory with a field and Allen–Feldman sums in our DFT code (98 atoms): 2,680 s on 16 vCPUs (AMD EPYC)."]}